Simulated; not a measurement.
{"series": "Loss of Cl from MCl2(NH2)2 as a radical, in the gas", "what_changes": "the central atom, M", "about": "These values are gathered from the members' own records, and the series may have further members that aren't given here. A pair of members is compared in the methods that have both. The methods disagree on it if two put it in opposite orders, each by more than any stated margin, and it's otherwise too close to tell if one is within that margin. Signs are counted likewise. A percentage is null where the mean size is within the margin. Agreement between methods doesn't show that they're right.", "quantities": [{"quantity": "the reaction's enthalpy at 298 K, in kJ/mol", "methods_and_checks": [{"for": ["TiCl2(NH2)2", "ZrCl2(NH2)2", "HfCl2(NH2)2"], "about": "Single points, in Gaussian bases, on PBE0-D3(BJ) structures, with shared vibrational and spin–orbit terms. CCSD(T) is in a triple-zeta basis, with MP2's correction to quadruple zeta. A member may never have been made. The check that follows covers only the members that are marked as within it. On 30 measured transition metals' bond enthalpies (nearly all to F, Cl or methyl, and none of them to Zr or Hf), ωB97M-V is off by a mean of 18 kJ/mol (4.8%), and passes the marks that were set beforehand."}, {"for": ["SiCl2(NH2)2", "GeCl2(NH2)2", "SnCl2(NH2)2"], "about": "Single points, in Gaussian bases, on PBE0-D3(BJ) structures, with shared vibrational and spin–orbit terms. CCSD(T) is in a triple-zeta basis, with MP2's correction to quadruple zeta. A member may never have been made. The check that follows covers only the members that are marked as within it. On 36 measured main-group bond enthalpies (nearly all to H, halogens or alkyls, and none of them to Ga or In), ωB97M-V is off by a mean of 10 kJ/mol (3.1%), and passes the marks that were set beforehand."}], "members": [{"member": "TiCl2(NH2)2", "note": "It's within the check.", "ωB97M-V": 396.6, "PBE0-D3(BJ)": 408.2, "r²SCAN-D4": 436.7, "ωB97M(2)": 414.8, "CCSD(T)": 414.5}, {"member": "ZrCl2(NH2)2", "ωB97M-V": 495.8, "PBE0-D3(BJ)": 490.0, "r²SCAN-D4": 495.0, "ωB97M(2)": 492.7, "CCSD(T)": 488.6}, {"member": "HfCl2(NH2)2", "ωB97M-V": 520.7, "PBE0-D3(BJ)": 511.7, "r²SCAN-D4": 515.9, "ωB97M(2)": 517.3, "CCSD(T)": 515.0}, {"member": "SiCl2(NH2)2", "note": "It's within the check.", "ωB97M-V": 490.9, "PBE0-D3(BJ)": 470.5, "r²SCAN-D4": 469.0, "ωB97M(2)": 484.8, "CCSD(T)": 478.2}, {"member": "GeCl2(NH2)2", "note": "It's within the check.", "ωB97M-V": 400.2, "PBE0-D3(BJ)": 395.2, "r²SCAN-D4": 391.3, "ωB97M(2)": 405.1, "CCSD(T)": 401.8}, {"member": "SnCl2(NH2)2", "note": "It's within the check.", "ωB97M-V": 372.0, "PBE0-D3(BJ)": 362.5, "r²SCAN-D4": 356.6, "ωB97M(2)": 374.0, "CCSD(T)": 367.7}], "agreement": {"margin": 4.0, "all methods": {"on_each_member's_sign": {"agree": 6, "disagree": 0}, "on_each_pair's_order": {"agree": 14, "disagree": 0, "too_close_to_tell": 1}}, "PBE0-D3(BJ) against ωB97M-V": {"on_each_member's_sign": {"agree": 6, "disagree": 0}, "on_each_pair's_order": {"agree": 14, "disagree": 0, "too_close_to_tell": 1}, "mean_difference": -6.35, "mean_absolute_difference_as_percent_of_the_mean_size": 2.3, "mean_absolute_difference_in_changes_between_members_as_percent_of_their_mean_size": 15.6}, "r²SCAN-D4 against ωB97M-V": {"on_each_member's_sign": {"agree": 6, "disagree": 0}, "on_each_pair's_order": {"agree": 14, "disagree": 0, "too_close_to_tell": 1}, "mean_difference": -1.95, "mean_absolute_difference_as_percent_of_the_mean_size": 3.4, "mean_absolute_difference_in_changes_between_members_as_percent_of_their_mean_size": 31.6}, "ωB97M(2) against ωB97M-V": {"on_each_member's_sign": {"agree": 6, "disagree": 0}, "on_each_pair's_order": {"agree": 14, "disagree": 0, "too_close_to_tell": 1}, "mean_difference": 2.08, "mean_absolute_difference_as_percent_of_the_mean_size": 1.4, "mean_absolute_difference_in_changes_between_members_as_percent_of_their_mean_size": 13.4}, "CCSD(T) against ωB97M-V": {"on_each_member's_sign": {"agree": 6, "disagree": 0}, "on_each_pair's_order": {"agree": 14, "disagree": 0, "too_close_to_tell": 1}, "mean_difference": -1.73, "mean_absolute_difference_as_percent_of_the_mean_size": 1.8, "mean_absolute_difference_in_changes_between_members_as_percent_of_their_mean_size": 16.0}}}, {"quantity": "the length of the bond that breaks, in Å", "methods_and_checks": ["Relaxed in PBE0-D3(BJ), in the DFT code. On 33 measured gas-phase bond lengths, PBE0-D3(BJ) is off by a mean of 0.009 Å (0.5%), and passes the marks that were set beforehand."], "members": [{"member": "TiCl2(NH2)2", "PBE0-D3(BJ)": 2.21}, {"member": "ZrCl2(NH2)2", "PBE0-D3(BJ)": 2.363}, {"member": "HfCl2(NH2)2", "PBE0-D3(BJ)": 2.344}, {"member": "SiCl2(NH2)2", "PBE0-D3(BJ)": 2.057}, {"member": "GeCl2(NH2)2", "PBE0-D3(BJ)": 2.148}, {"member": "SnCl2(NH2)2", "PBE0-D3(BJ)": 2.324}]}]}